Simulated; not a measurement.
{"formula": "YSiO2N", "space_group": "C2/c", "property": "band gap under pressure", "method": {"name": "r²SCAN, from cells of slightly less and more volume with the shape and atoms relaxed, at 0 K", "program": "dft", "known_error": "In our tests of r²SCAN on nine mostly stiff crystals without moments, the gap's dE/d ln V was on average 1.0 eV from the measured one and its dE/dP 7 meV per GPa, though a soft crystal's error per GPa can be many times that."}, "notes": ["The remaining notes are on the crystal's structure and ground state.", "The gap in r²SCAN is typically 20 to 30% too narrow, by our tests."], "caution": "Some of these results are doubtful; see the notes after them.", "values": {"gap_slope_with_pressure_meV_per_GPa": null, "gap_slope_with_log_volume_eV": null, "least_direct_gap_slope_with_log_volume_eV": -0.81, "hydrostatic_bulk_modulus_GPa": 116}, "structure": {"cell": {"a": 7.03, "b": 12.197, "c": 18.19, "beta": 90.86}, "sites": [["Y", "4a", 0, 0, 0], ["Y", "4e", 0, 0.0084, 0.25], ["Y", "4e", 0, 0.3186, 0.25], ["Y", "4e", 0, 0.6551, 0.25], ["Y", "8f", 0.0196, 0.3344, 0.5006], ["Si", "8f", 0.0798, 0.1722, 0.6288], ["Si", "8f", 0.205, 0.2106, 0.1211], ["Si", "8f", 0.2161, 0.4562, 0.125], ["O", "8f", 0.1383, 0.1535, 0.1982], ["O", "8f", 0.1435, 0.1555, 0.042], ["O", "8f", 0.1641, 0.4841, 0.7028], ["O", "8f", 0.1663, 0.483, 0.5465], ["O", "8f", 0.1942, 0.1769, 0.708], ["O", "8f", 0.1966, 0.175, 0.5516], ["N", "8f", 0.0421, 0.0524, 0.8732], ["N", "8f", 0.0538, 0.2888, 0.8746], ["N", "8f", 0.0966, 0.3355, 0.123]], "relaxed_in": "r²SCAN", "starting_structure": "a measured one from the Crystallography Open Database"}, "ground_state": {"method": "r²SCAN", "program": "dft", "energy_above_hull_meV_per_atom": 0, "band_gap_eV": 4.79, "magnetic_order": "none"}, "notes_on_the_results": {"notes": ["With 2% less and more volume (steps of 0.02 in ln V), and the shape and atoms relaxed, the pressure changes by +2.47 and −2.17 GPa, which is a bulk modulus of 116 GPa. Each 1% of volume changes a by 0.53%, b by 0.49% and c by −0.02%, and the angles too.", "The r²SCAN gap changes by +32 meV when squeezed and by −55 meV when stretched. Those make no single slope, as the top of the valence bands moves to another k-point when squeezed. The squeezed side alone gives a dE/d ln V of −1.61 eV and the stretched side −2.74, and neither counts as a result.", "The least direct gap changes by +15 meV when squeezed and by −18 meV when stretched, so its dE/d ln V is −0.81 eV and its dE/dP is 7.0 meV per GPa.", "A slope of under 1 eV in the volume is within the method's error, so even its sign is unsure."]}, "run_times": {"this_property": ["r²SCAN relaxation in a fixed cell, 7 runs (60 atoms, 48 k-points): from 34 s (4 steps) to 92 s (5 steps) on 16 vCPUs, summing to 6.9 min.", "r²SCAN single point with band energies, 3 runs (60 atoms, 12 k-points, bands at 30 k-points): 20 to 29 s each on 16 vCPUs (AMD EPYC), summing to 70 s.", "Together these used 2.1 vCPU-hours."]}}